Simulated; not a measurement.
{"formula": "Cr2FeGe", "space_group": "Ama2", "property": "plasma frequency and Fermi velocity", "method": {"name": "r²SCAN", "program": "The DFT code and BoltzTraP2 26.3.1", "known_error": "In our tests on 28 metals, its plasma frequencies missed the measured ones by 13% in the median and were mostly too high, most of all in the magnets Fe and FeSn, at 1.7 and 2.6 times the measured."}, "notes": ["BoltzTraP2 interpolated the bands from 982 irreducible k-points. The sums over the Fermi surface are at 300 K, without spin–orbit coupling, averaged over magnetic domains. The plasma frequency is Drude's, unscreened. All electrons are taken to have one mean free path λ, which isn't calculated. Correlations that make electrons heavier are left out.", "These are the figures of the magnetic order that is given, and can change much with that order.", "The remaining notes are on the crystal's structure and ground state.", "r²SCAN puts the magnetic metals Cr, Fe and Co too low in energy beside many of their compounds, so one that has been made can seem unstable, most of all where that element is among its competing phases.", "r²SCAN can give a metal moments that are too large, or that the real one lacks, and can choose the wrong order.", "r²SCAN's large moments on Cr made several metals' volumes over 5% too large in our tests."], "caution": "The crystal's structure or ground state is in some doubt; see the notes after the results.", "structure": {"cell": {"a": 4.608, "b": 6.742, "c": 6.822}, "sites": [["Cr", "4a", 0, 0, 0], ["Cr", "4b", 0.25, 0.1208, 0.3722], ["Fe", "4b", 0.25, 0.3708, 0.1208], ["Ge", "4b", 0.25, 0.2427, 0.7445]], "relaxed_in": "r²SCAN", "starting_structure": "a guess, made by putting other elements into another crystal's structure, and relaxing or resizing it with learned potentials"}, "values": {"plasma_frequency_eV": 2.13, "rms_fermi_velocity_1e5_m_per_s": 2.09, "resistivity_times_mean_free_path_1e-16_ohm_m2": 25.1, "lowest_plasma_frequency_eV": 2.07, "highest_plasma_frequency_eV": 2.21, "resistivity_times_mean_free_path_along_best_axis_1e-16_ohm_m2": 22.4, "resistivity_times_mean_free_path_along_worst_axis_1e-16_ohm_m2": 28.2}, "ground_state": {"method": "r²SCAN", "program": "dft", "energy_above_hull_meV_per_atom": 123, "magnetic_order": "antiferromagnetic"}, "notes_on_the_results": {"notes": ["The plasma frequency is 2.21 eV along c, 2.11 along a and 2.07 along b, with a root mean square of 2.13. On their own k-mesh, these sums have 0.53 states per eV and atom at the Fermi level.", "The resistivity times λ is 22.4 × 10⁻¹⁶ Ω m² along a, 25.4 along c and 28.2 along b, with a harmonic mean of 25.1.", "The remaining notes are on the crystal's structure and ground state.", "In its magnetic order, a distortion shifts atoms by up to 0.10 Å, which is averaged out in the structure that is given."]}, "run_times": {"this_property": ["r²SCAN single point with band energies, 4 runs (8 atoms, 896 k-points, spin-polarised): from 72 s (bands at 491 k-points) to 2.2 min (bands at 320 k-points) on 16 vCPUs (Intel Xeon), summing to 6.0 min.", "BoltzTraP2, band interpolation and Boltzmann transport, 2 runs (8 atoms, 10 bands): 4 s (352 irreducible k-points) and 6 s (982 irreducible k-points) on 4 vCPUs (AMD EPYC).", "Together these used 97 vCPU-minutes."]}}